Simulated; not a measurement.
{"series": "Core levels after adsorption of compounds of Mo on fluorinated monoclinic HfO₂(001), with 7.6 bridging F per nm²", "what_changes": "the ligands", "about": "These values are gathered from the members' own records, and the series may have further members that aren't given here. A pair of members is compared in the methods that have both. The methods disagree on it if two put it in opposite orders, each by more than any stated margin, and it's otherwise too close to tell if one is within that margin. Signs are counted likewise. A percentage is null where the mean size is within the margin. Agreement between methods doesn't show that they're right.", "quantities": [{"quantity": "Mo 3d5/2 binding energy from the clean face's vacuum level, in eV", "methods_and_checks": ["Plane-wave PAW DFT in VASP 6.6.1, as the difference of total energies with and without a core hole, corrected on a surface for the hole's periodic images. Each functional takes the same structure, which r²SCAN+rVV10 in our DFT code relaxed, mostly from a learned potential's proposal. Each element's binding energies are tied to one measured line, so the functionals' agreement on their size shows little, and it's their changes between members that test them. The runs have a frozen core, and on our test molecules r²SCAN's 2p shifts of Al, Si, P and S were on average 6 to 7% larger than all-electron PySCF's, by up to 0.6 eV, and some metals' were off by as large a share or more. A small shift whose initial- and final-state parts nearly cancel can be off by a larger one. A member with unlike atoms of an element gives the sort that its note names. Unless the quantity names an element, that atom can be of another element from one member to the next, as the one that binds comes first. Outside metals each face has its own zero, its vacuum level, so a change of binding energy between faces includes that of their potentials, and spectra wouldn't show it as it stands. Members can differ in their site and coverage, and their own records have the known errors."], "members": [{"member": "MoO2Cl2", "note": "3d5/2 of Mo in MoO2Cl2, bonded to 2 O and 2 Cl, and to O of the surface; its own record has a doubt; its sort is unchecked against measurements. Its energy was slow to settle, probably as electrons drifted into a level that the hole pulls down, so every functional's value may include some or all of that transfer.", "HSE06": 239.49, "PBEsol": 238.12}, {"member": "MoF6", "note": "3d5/2 of Mo in MoF6, bonded to 6 F, and to O of the surface; its own record has a doubt; its sort is unchecked against measurements. Its energy was slow to settle, probably as electrons drifted into a level that the hole pulls down, so every functional's value may include some or all of that transfer. Its values, but for PBEsol's, are from a second start, which stops sooner, with less transfer of electrons, and where a transfer is real the first may be the better.", "HSE06": 242.34, "PBEsol": 240.43}, {"member": "Mo(CO)6", "note": "", "r²SCAN": 234.97, "HSE06": 235.0, "PBEsol": 234.84}]}, {"quantity": "shift of the named atom's line from the free molecule's, in eV", "methods_and_checks": ["Plane-wave PAW DFT in VASP 6.6.1, as the difference of total energies with and without a core hole, corrected on a surface for the hole's periodic images. Each functional takes the same structure, which r²SCAN+rVV10 in our DFT code relaxed, mostly from a learned potential's proposal. Each element's binding energies are tied to one measured line, so the functionals' agreement on their size shows little, and it's their changes between members that test them. The runs have a frozen core, and on our test molecules r²SCAN's 2p shifts of Al, Si, P and S were on average 6 to 7% larger than all-electron PySCF's, by up to 0.6 eV, and some metals' were off by as large a share or more. A small shift whose initial- and final-state parts nearly cancel can be off by a larger one. A member with unlike atoms of an element gives the sort that its note names. Unless the quantity names an element, that atom can be of another element from one member to the next, as the one that binds comes first. Outside metals each face has its own zero, its vacuum level, so a change of binding energy between faces includes that of their potentials, and spectra wouldn't show it as it stands. Members can differ in their site and coverage, and their own records have the known errors."], "members": [{"member": "MoO2Cl2", "note": "3d5/2 of Mo in MoO2Cl2, bonded to 2 O and 2 Cl, and to O of the surface; counted from free MoO2Cl2's Mo bonded to 2 O and 2 Cl; its own record has a doubt; its sort is unchecked against measurements. Its energy was slow to settle, probably as electrons drifted into a level that the hole pulls down, so every functional's value may include some or all of that transfer.", "HSE06": -0.78, "PBEsol": -1.02}, {"member": "MoF6", "note": "3d5/2 of Mo in MoF6, bonded to 6 F, and to O of the surface; counted from free MoF6's Mo bonded to 6 F; its own record has a doubt; its sort is unchecked against measurements. Its energy was slow to settle, probably as electrons drifted into a level that the hole pulls down, so every functional's value may include some or all of that transfer. Its values, but for PBEsol's, are from a second start, which stops sooner, with less transfer of electrons, and where a transfer is real the first may be the better.", "HSE06": -2.49, "PBEsol": -2.48}, {"member": "Mo(CO)6", "note": "", "r²SCAN": 0.12, "HSE06": 0.15, "PBEsol": 0.05}]}, {"quantity": "O 1s binding energy from the clean face's vacuum level, in eV", "methods_and_checks": ["Plane-wave PAW DFT in VASP 6.6.1, as the difference of total energies with and without a core hole, corrected on a surface for the hole's periodic images. Each functional takes the same structure, which r²SCAN+rVV10 in our DFT code relaxed, mostly from a learned potential's proposal. Each element's binding energies are tied to one measured line, so the functionals' agreement on their size shows little, and it's their changes between members that test them. The runs have a frozen core, and on our test molecules r²SCAN's 2p shifts of Al, Si, P and S were on average 6 to 7% larger than all-electron PySCF's, by up to 0.6 eV, and some metals' were off by as large a share or more. A small shift whose initial- and final-state parts nearly cancel can be off by a larger one. A member with unlike atoms of an element gives the sort that its note names. Unless the quantity names an element, that atom can be of another element from one member to the next, as the one that binds comes first. Outside metals each face has its own zero, its vacuum level, so a change of binding energy between faces includes that of their potentials, and spectra wouldn't show it as it stands. Members can differ in their site and coverage, and their own records have the known errors."], "members": [{"member": "MoO2Cl2", "note": "1s of O in MoO2Cl2, bonded to Mo, and to Hf of the surface; its own record has a doubt; its sort is unchecked against measurements", "r²SCAN": 536.9, "HSE06": 536.96, "PBEsol": 536.95}, {"member": "Mo(CO)6", "note": "", "r²SCAN": 539.9, "HSE06": 539.91, "PBEsol": 539.83}], "agreement": {"margin": 0.1, "all methods": {"on_each_member's_sign": {"agree": 2, "disagree": 0}, "on_each_pair's_order": {"agree": 1, "disagree": 0}}, "HSE06 against r²SCAN": {"on_each_member's_sign": {"agree": 2, "disagree": 0}, "on_each_pair's_order": {"agree": 1, "disagree": 0}, "mean_difference": 0.035, "mean_absolute_difference_as_percent_of_the_mean_size": 0.0, "mean_absolute_difference_in_changes_between_members_as_percent_of_their_mean_size": 1.7}, "PBEsol against r²SCAN": {"on_each_member's_sign": {"agree": 2, "disagree": 0}, "on_each_pair's_order": {"agree": 1, "disagree": 0}, "mean_difference": -0.01, "mean_absolute_difference_as_percent_of_the_mean_size": 0.0, "mean_absolute_difference_in_changes_between_members_as_percent_of_their_mean_size": 4.0}}}, {"quantity": "shift from the substrate's own line, of a surface atom that the species has changed, in eV", "methods_and_checks": ["Plane-wave PAW DFT in VASP 6.6.1, as the difference of total energies with and without a core hole, corrected on a surface for the hole's periodic images. Each functional takes the same structure, which r²SCAN+rVV10 in our DFT code relaxed, mostly from a learned potential's proposal. Each element's binding energies are tied to one measured line, so the functionals' agreement on their size shows little, and it's their changes between members that test them. The runs have a frozen core, and on our test molecules r²SCAN's 2p shifts of Al, Si, P and S were on average 6 to 7% larger than all-electron PySCF's, by up to 0.6 eV, and some metals' were off by as large a share or more. A small shift whose initial- and final-state parts nearly cancel can be off by a larger one. A member with unlike atoms of an element gives the sort that its note names. Unless the quantity names an element, that atom can be of another element from one member to the next, as the one that binds comes first. Outside metals each face has its own zero, its vacuum level, so a change of binding energy between faces includes that of their potentials, and spectra wouldn't show it as it stands. Members can differ in their site and coverage, and their own records have the known errors."], "members": [{"member": "MoO2Cl2", "note": "4f7/2 of surface Hf bonded to 4 O and 2 F, and to O of the species; its own record has a doubt; its sort is unchecked against measurements", "r²SCAN": 0.09, "HSE06": 0.1, "PBEsol": 0.09}, {"member": "MoF6", "note": "4f7/2 of surface Hf bonded to 4 O and 2 F, and to F of the species; the mean of 1 at 0.28 and 1 at 0.92 in r²SCAN; its own record has a doubt; its sort is unchecked against measurements", "r²SCAN": 0.6, "HSE06": 0.65, "PBEsol": 0.57}, {"member": "Mo(CO)6", "note": "4f7/2 of surface Hf bonded to 4 O and 2 F, and to O of the species; its sort is unchecked against measurements", "r²SCAN": 0.14, "HSE06": 0.17, "PBEsol": 0.15}], "agreement": {"margin": 0.1, "all methods": {"on_each_member's_sign": {"agree": 2, "disagree": 0, "too_close_to_tell": 1}, "on_each_pair's_order": {"agree": 2, "disagree": 0, "too_close_to_tell": 1}}, "HSE06 against r²SCAN": {"on_each_member's_sign": {"agree": 2, "disagree": 0, "too_close_to_tell": 1}, "on_each_pair's_order": {"agree": 2, "disagree": 0, "too_close_to_tell": 1}, "mean_difference": 0.03, "mean_absolute_difference_as_percent_of_the_mean_size": 10.8, "mean_absolute_difference_in_changes_between_members_as_percent_of_their_mean_size": 7.8}, "PBEsol against r²SCAN": {"on_each_member's_sign": {"agree": 2, "disagree": 0, "too_close_to_tell": 1}, "on_each_pair's_order": {"agree": 2, "disagree": 0, "too_close_to_tell": 1}, "mean_difference": -0.00667, "mean_absolute_difference_as_percent_of_the_mean_size": 4.8, "mean_absolute_difference_in_changes_between_members_as_percent_of_their_mean_size": 7.8}}}]}